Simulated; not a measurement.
{"formula": "InAsS3", "space_group": "Cmc2_1", "property": "point defect", "of": {"defect": "Mg on In's site"}, "method": {"name": "DD-RSH-CAM supercell at one k-point, with the atoms held where r²SCAN+rVV10 left them after a search in PBEsol, and corrected for its size", "program": "VASP 6.6.1, with our DFT code for the band gap and the permittivities, and pydefect 0.10.1 for the correction", "known_error": "Four deep acceptors' levels were 0.4 to 1.2 eV deeper than measured."}, "notes": ["Charges from +1 to −1 were calculated, in a supercell of 50 atoms whose images lie 9.7 Å apart. There, at one mean-value k-point, away from Γ, VASP relaxed nine defect structures with PBEsol, and then, with r²SCAN+rVV10, the best at each charge that the defect held. A relaxation stops, often at its first step in the second functional, once it is predicted to gain under 4 meV more in the first or 8 meV in the second, and that gain is counted. One that runs out of steps may have up to 50 meV left. The size correction (after Kumagai and Oba) uses a static permittivity of 8 to 96 by axis.", "Only the nearest neighbours are listed, so longer bonds may be left out.", "A shallow level's depth isn't the hybrid's own, since the model takes its mass and permittivity from the study in r²SCAN.", "The remaining notes are on the crystal's structure and ground state.", "The gap in r²SCAN+rVV10 is typically 20 to 30% too narrow, by our tests."], "caution": "Some of these results are doubtful; see the notes after them.", "values": {"host_band_gap_eV": 1.55, "stable_charges": [0, -1], "transition_levels": [{"charges": "0/-1", "above_valence_band_eV": 0.01, "below_conduction_band_eV": 1.54, "kind": "shallow acceptor"}]}, "structure": {"cell": {"a": 3.692, "b": 18.704, "c": 6.313}, "sites": [["In", "4a", 0, 0.164, 0], ["As", "4a", 0, 0.3546, 0.001], ["S", "4a", 0, 0.0803, 0.3419], ["S", "4a", 0, 0.2505, 0.6501], ["S", "4a", 0, 0.4137, 0.3225]], "relaxed_in": "r²SCAN+rVV10", "starting_structure": "a calculated one from the Alexandria database"}, "ground_state": {"method": "r²SCAN+rVV10", "program": "our DFT code", "energy_above_hull_meV_per_atom": 40, "magnetic_order": "none"}, "notes_on_the_results": {"notes": ["VASP then ran DD-RSH-CAM on two of the defect's structures and on the perfect cell, with the atoms held. Those are the states that were stable in r²SCAN or might become so, and the hybrid hasn't tested any other charge. The valence-band top is the perfect cell's highest level, moved by r²SCAN's step from its k-point to the true top, and the gap of 1.5 eV is DD-RSH-CAM's by our DFT code. DD-RSH-CAM's share of exact exchange falls from 100% at short range to 11% at long range, which is the inverse of the crystal's electronic permittivity, and is half way between at 0.4 Å.", "As the Fermi level rises through the gap, the defect's charge goes from 0 to −1. (0/−1) is shallow: no deeper state of its hole was found, and a hydrogen-like model with a calculated band mass of 0.67 free-electron masses binds it by roughly 0.013 eV. No positive state was found to be stable in the gap.", "Counting from the valence-band top, the study from r²SCAN+rVV10's energies, in HSE06's gap of 1.5 eV, has (0/−1) shallow, about 0.013 eV from the valence-band top by a hydrogen-like model.", "At a charge of −1, it has 6 S at 2.57 to 2.68 Å, where In had 6 S at 2.60 to 2.74 Å.", "In DD-RSH-CAM some of the charge is in a band at a charge of 0, so that state is left out.", "These further numbers aren't settled. A state at a charge of 0 isn't counted, since some of the charge is in a band. If it is counted, then by DD-RSH-CAM's own states, at 0 and −1, (0/−1) lies 0.24 eV above the valence-band top. The energy of so spread a hole depends on the cell. At its one k-point, the perfect crystal's highest filled level lies 0.11 eV below the valence-band top, and the hole gains up to 0.20 eV by exchange with itself."]}, "run_times": {"this_property": ["Our DFT code, r²SCAN DFPT permittivity and Born charges with their ground state (10 atoms, 60 k-points, further k-points of its own for the field's response): 28 s on 16 vCPUs (AMD EPYC).", "Our DFT code, RPA@r²SCAN dielectric matrix at one q-point with its ground state (10 atoms, 6 k-points, 909 empty bands, 150 eV screening cutoff): 31 s on 16 vCPUs (AMD EPYC).", "Our DFT code, DD-RSH-CAM single point (10 atoms, 100 k-points): 1.7 min on 16 vCPUs (Intel Xeon).", "Our DFT code, DD-RSH-CAM's screened stand-in single point with band energies (10 atoms, 100 k-points, bands at 2 k-points): 2.3 min on 16 vCPUs (Intel Xeon).", "Our DFT code, r²SCAN single point, 2 runs (10 atoms): 10 s (40 k-points) and 15 s (200 k-points) on 4 vCPUs (AMD EPYC).", "Our DFT code, r²SCAN single point with band energies, 3 runs (10 atoms, 40 k-points): from 10 s (bands at 8 k-points) to 21 s (bands at 63 k-points) on 4 vCPUs (AMD EPYC), summing to 45 s.", "Our DFT code, HSE06 single point with band energies (10 atoms, 100 k-points, bands at 2 k-points): 2.2 min on 16 vCPUs (Intel Xeon).", "Our DFT code, r²SCAN single point with band energies (10 atoms, 135 k-points, bands at 4 k-points): 17 s on 4 vCPUs (Intel Xeon).", "Our DFT code, r²SCAN DFPT Γ-point phonons, permittivity and Born charges with their ground state (10 atoms, 60 k-points, 240-point k-mesh for the density and further k-points of its own for the field's response): 67 s on 16 vCPUs (Intel Xeon).", "pydefect, finite-size charge corrections, 9 runs: 2 to 4 s each on 4 vCPUs (Intel Xeon), summing to 26 s.", "Its runs, timed or not, include those on the perfect crystal, and the semilocal search for the defect's structures."]}}